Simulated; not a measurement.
{"material": "amorphous In₆Se₉₄", "nominal_atomic_percent": {"In": 6.0, "Se": 94.0}, "how_its_cells_were_made": "A learned potential (a NEP) cooled 6 melts of about 100 atoms (starting temperature 1200 K) at 0.7 K/ps, under 0.3 GPa, and another, PET-MAD, annealed them. VASP, in r²SCAN+rVV10 without spin, then relaxed each glass's atoms and volume at 0 K. The melts were cooled under a load, which was chosen to bring six trial glasses near their measured densities. So fast a quench leaves more disorder than a real glass has, and the composition may really crystallise or unmix.", "cell": "Number 6 of 6. One cell's values scatter about the glass's.", "atoms_in_the_cell": {"In": 6, "Se": 94}, "structure": {"method": "A learned potential's quench, last relaxed in r²SCAN+rVV10 by our DFT code.", "cubic_cell_side_angstrom": 14.539, "positions_angstrom": {"In": [[11.74, 14.07, 3.29], [12.18, 11.83, 0.52], [11.32, 2.21, 6.08], [8.68, 0.89, 3.97], [8.62, 13.63, 0.53], [9.35, 9.81, 0.64]], "Se": [[3.02, 7.89, 12.85], [14.12, 6.68, 8.09], [7.24, 10.4, 2.08], [9.75, 5.22, 2.59], [11.46, 0.07, 8.93], [11.59, 10.58, 7.97], [6.21, 3.69, 6.96], [1.97, 4.79, 6.26], [14.47, 11.34, 4.28], [11.65, 9.69, 1.79], [1.67, 4.75, 13.41], [4.69, 12.63, 2.55], [6.39, 8.3, 11.33], [1.27, 10.36, 13.96], [3.68, 1.41, 5.47], [5.34, 5.91, 7.25], [5.74, 7.1, 5.27], [11.09, 2.24, 14.47], [5.18, 6.63, 12.25], [1.98, 11.27, 7.73], [3.8, 7.75, 4.1], [13.18, 0.09, 12.21], [0.44, 1.04, 7.38], [2.62, 13.51, 1.84], [5.8, 13.33, 6.1], [13.18, 13.5, 10.13], [1.06, 4.87, 8.43], [5.78, 13.99, 10.64], [0.25, 5.58, 11.8], [4.06, 5.15, 10.57], [0.09, 4.61, 4.89], [5.75, 3.57, 10.8], [9.97, 11.97, 13.57], [7.12, 11.72, 7.17], [5.53, 9.75, 0.61], [1.06, 10.79, 9.81], [9.18, 5.4, 6.22], [4.57, 2.19, 7.57], [14.4, 3.07, 1.54], [8.79, 7.45, 14.11], [9.19, 7.56, 5.39], [6.79, 4.39, 0.9], [4.69, 9.0, 8.68], [2.95, 9.24, 7.05], [3.7, 6.61, 2.06], [12.77, 8.25, 10.99], [5.22, 2.26, 12.75], [8.92, 1.35, 6.48], [8.79, 8.43, 8.68], [3.08, 1.22, 1.33], [14.25, 9.68, 5.95], [9.63, 10.57, 9.24], [8.42, 1.95, 10.05], [12.0, 5.74, 8.08], [10.01, 0.95, 11.47], [14.04, 2.2, 11.7], [11.69, 6.05, 1.66], [11.47, 4.93, 5.73], [11.35, 6.44, 10.8], [13.68, 10.89, 12.96], [5.61, 11.14, 8.92], [6.36, 3.64, 3.06], [1.77, 2.47, 2.81], [2.42, 0.33, 10.43], [9.32, 12.98, 3.04], [4.4, 11.94, 4.79], [5.62, 7.41, 0.88], [2.31, 13.26, 12.21], [10.82, 2.99, 12.23], [10.89, 6.45, 13.93], [2.23, 14.41, 6.43], [4.74, 3.89, 14.35], [13.52, 13.73, 1.49], [6.11, 13.46, 14.31], [10.81, 11.46, 5.93], [14.38, 6.73, 3.8], [12.29, 13.36, 5.77], [12.45, 8.77, 13.38], [1.71, 10.46, 3.03], [13.77, 1.43, 5.38], [2.96, 11.31, 11.18], [1.56, 7.61, 11.17], [0.86, 9.09, 1.32], [12.85, 8.09, 4.94], [0.47, 5.22, 0.87], [8.87, 1.69, 0.43], [1.87, 1.99, 11.97], [12.15, 2.27, 8.67], [7.6, 14.45, 9.21], [11.01, 2.05, 3.33], [8.55, 7.16, 3.11], [8.95, 7.33, 10.71], [6.3, 12.34, 12.26], [6.37, 1.29, 2.92]]}}, "density": {"method": "The volume that VASP's r²SCAN+rVV10 gave after the learned potential's quench.", "known_error": "It was about 4% under the measured density in 32 chalcogenide glasses and films.", "g_per_cm3": 4.38}, "thermal_conductivity": {"method": "Calculated by the harmonic theory of Allen and Feldman, in r²SCAN+rVV10 without spin, by our plane-wave PAW DFT code. That relaxed the cell's atoms again at its volume, to 0.003 eV/Å, and found its force constants by perturbation theory, at 300 eV and Γ. They were interpolated to 4×4×4 wavevectors. The long-ranged forces of the Born charges are left out in this cell, where the filled and empty levels at that k-point, which may be a defect's, lie within 0.5 eV, and the levels there are smeared by 0.05 eV. A mode's diffusivity sums its couplings to the others by the heat flux, and we gave that sum's delta function a Gaussian's standard deviation of 0.34 meV, which is four spacings of the lower half of the modes. The modes have Bose–Einstein statistics, and the structure is frozen at every temperature. Anharmonicity, the long free paths of sound waves, any electrons' heat and a film's interfaces are left out.", "known_error": "It usually reads low, and it failed its check on changes. For about 35 chalcogenide glasses and films at room temperature, it gave a median of about 0.75 of the measured value, and 0.6 to 1.15 for eight in ten. Most bulk selenides read about 0.7, as did Ge₂Sb₂Te₅, the best-measured film, while one laboratory's films and two Te-rich glasses mostly read high. It followed the changes among bulk Ge–Ga–Se glasses, but among like tellurides it did worse than assuming none. Other temperatures are unchecked, and many such glasses soften or crystallise below 600 K.", "at_300_k_w_per_m_k": 0.134, "along_x_y_and_z_at_300_k_w_per_m_k": [0.134, 0.126, 0.141], "by_temperature_w_per_m_k": {"100 K": 0.124, "150 K": 0.13, "200 K": 0.132, "250 K": 0.133, "300 K": 0.134, "400 K": 0.134, "500 K": 0.134, "600 K": 0.135}}, "run_times": ["r²SCAN+rVV10 relaxation, perturbation theory and Allen–Feldman sums in our DFT code (100 atoms): 986 s on 16 vCPUs (AMD EPYC)."]}